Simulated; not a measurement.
{"formula": "Sc2O3", "space_group": "Ia-3", "property": "point defect", "of": {"defect": "S on O's site"}, "method": {"name": "r²SCAN supercell at one k-point, searched from several starting structures in PBEsol, relaxed in VASP, given its energies by single points in our DFT code, corrected for its size, and set against HSE06's band edges, with VASP's changes of energy in a larger supercell of 160 atoms", "program": "VASP 6.6.1 for the supercells' structures, with our DFT code for their energies, our DFT code for the band edges and the permittivity, and pydefect 0.10.1 for the correction", "known_error": "This sort of defect wasn't checked systematically, but donors' levels deeper than 0.1 eV were 0.4 eV from measured ones on average, and anion vacancies' 0.6 eV; formation energies were 0.5 eV off for Schottky and Frenkel pairs, nearly all in halides, and a like calculation of neutral oxygen vacancies was 0.8 eV off; those tests had no larger supercell. All those tests but the oxygen vacancies' had VASP's energies for the supercells, and not our DFT code's. The cells weren't relaxed again in our DFT code, which would usually change the energies only slightly."}, "notes": ["The remaining notes are on the crystal's structure and ground state.", "The gap in r²SCAN is typically 20 to 30% too narrow, by our tests."], "caution": "The crystal's structure or ground state is in some doubt; see the notes after the results.", "structure": {"cell": {"a": 9.836}, "sites": [["Sc", "8a", 0, 0, 0], ["Sc", "24d", 0.2859, 0, 0.25], ["O", "48e", 0.0955, 0.1415, 0.6312]], "relaxed_in": "r²SCAN", "starting_structure": "a measured one from the Crystallography Open Database"}, "values": {"host_band_gap_eV": 5.7, "stable_charges": [4, 2, 0], "further_charges_may_be_stable": true, "transition_levels": [{"charges": "+4/+2", "above_valence_band_eV": 1.47, "below_conduction_band_eV": 4.23}, {"charges": "+2/0", "above_valence_band_eV": 1.91, "below_conduction_band_eV": 3.78}], "formation_energy_with_fermi_level_at_valence_band_top_eV": {"+4": -4.59, "+2": -1.65, "0": 2.17}, "formation_energy_with_fermi_level_in_mid_gap_eV": 2.17, "growth_for_these_energies": {"favours_the_defect": "most", "chemical_potentials_from_elements_at_0_K_eV": {"S": 0.0, "O": -2.6}, "in_equilibrium_with": ["solid Sc₂O₂S from the Materials Project"]}}, "ground_state": {"method": "r²SCAN", "program": "our DFT code", "energy_above_hull_meV_per_atom": 0, "magnetic_order": "none"}, "notes_on_the_results": {"notes": ["Charges from +4 to −2 were calculated, in a supercell of 80 atoms whose images lie 9.8 Å apart. There, at one mean-value k-point, away from Γ, VASP relaxed 47 defect structures with PBEsol, and then, with r²SCAN, the best at each charge that the defect held. A relaxation stops, often at its first step in the second functional, once it is predicted to gain under 4 meV more in the first or 8 meV in the second, and that gain is counted. One that runs out of steps may have up to 50 meV left. The size correction (after Kumagai and Oba) uses a static permittivity of 15.6.", "Aligned by the mean electrostatic potential, HSE06's valence-band top lies 0.68 eV below r²SCAN's, and its conduction-band bottom 0.57 eV above r²SCAN's, whose gap is 4.45 eV with the supercell's settings. Unless it is said below, a deep level stays put while those edges move, so its depth changes by that edge's shift.", "The formation energies and levels are from single points in our DFT code with r²SCAN, at the same k-point, on the structures that VASP relaxed: the perfect cell's and the defect's at charges of +4, +3, +2, +1 and 0, and also as the trapped hole distorts it. The elements' energies are our DFT code's too, as the chemical potentials are. The structures, the spins, the orbitals that decide which states count, the changes in the larger supercell and the relaxation that follows a capture are VASP's. So are r²SCAN's own gap and band edges above.", "With r²SCAN, VASP also relaxed the states that are stable or nearly so in a larger supercell, of 160 atoms whose images lie 13.9 Å apart, and corrected them likewise. That changed their energies by +0.10 eV at +4, +0.15 eV at +3, +0.03 eV at +2, −0.02 eV at +1, −0.05 eV at +1 with the hole trapped and −0.04 eV at 0. The results include those changes, while the structures, the relaxation that follows a capture and any other state's energy are the first cell's. Counting from the valence-band top, the first cell alone gave (+4/+2) at 1.50 eV; (+2/0) at 1.95 eV.", "The level (+4/+2) takes more than one electron at once (negative U), and there the charge +3 lies 1.12 eV higher. The level (+2/0) takes more than one electron at once (negative U), and there the charge +1 lies 0.20 eV higher with its hole self-trapped (and its self-interaction taken out).", "At a charge of 0, it has 4 Sc at 2.31 to 2.49 Å and 1 O at 2.67 Å, where O had 4 Sc at 2.08 to 2.16 Å and 1 O at 2.84 Å, and lies 0.3 Å off the site. At a charge of +2, it has 1 O at 1.69 Å, where O had 4 Sc at 2.08 to 2.16 Å (of which 4 Sc are now 2.33 to 2.99 Å away), and lies 0.8 Å off the site. At a charge of +4, it has 2 O at 1.61 Å, where O had 4 Sc at 2.08 to 2.16 Å (of which 4 Sc are now 2.49 to 3.70 Å away), and lies 1.8 Å off the site, and one Sc atom has moved 1.5 Å away from the defect's site.", "The following capture's numbers are only for information, and aren't settled, since one of its two states is never stable. At a charge of +1 the defect can capture an electron from the conduction-band bottom, which frees 3.98 eV. The atoms then move, by 1.8 amu^½ Å in mass-weighted distance, and give 1.11 eV to phonons, so the emission peaks at 2.87 eV. Of that relaxation, 0.31 eV is the correction for the cell's size, mostly for the ions' polarisation beyond it. The motion and its forces are only those within the cell. By the forces that set off that motion, the phonons' mean energy is 62 meV, and so the Huang–Rhys factor is 18. That makes the band 0.62 eV wide at half its height in the cold, and 0.68 eV at 300 K. The two states' parabolas cross 1.9 eV up, which is the classical barrier to capture without light. Any error in HSE06's gap passes into these energies. This capture is at the level (+1/0), 1.71 eV above the valence-band top and 3.98 eV below the conduction-band bottom. That isn't among the levels above, since the state at a charge of +1 misses being stable by 0.20 eV where it comes nearest. In that state the hole traps itself. 38% of its orbital is on one S, with 29% on one O nearby. The S's 4 bonds to Sc, of 2.31 to 2.49 Å, lengthen by between 0.02 and 0.20 Å. The S moves 0.20 Å relative to those neighbours.", "With the Fermi level at the valence-band top, the formation energy is −2.00 eV at a charge of +3 and 0.46 eV at +1. By these runs those charges are never stable.", "O₂ is taken as no richer than at 1000 K and 1 bar, and all else is at 0 K. With the Fermi level less than 1.15 eV above the valence-band top its energy is below zero, so it would form until it had pushed the Fermi level back.", "The size correction reaches 2.2 eV in the first supercell, so the energy at a charge of +4 is less sure. No charge more positive than +4 was calculated, though it may reach one, so a level may be missing, and the formation energy too high. An electron that might trap itself beside it wasn't sought. Only the nearest neighbours are listed, so longer bonds may be left out. HSE06 often makes so wide a gap too narrow, by a few tenths of an eV or, in the widest, by over 2 eV, so levels may lie further from one edge or both than is given, and one just inside the true gap may be missed. The edges' error also passes into the formation energies of charged states, and of those with a shallow or localised carrier.", "The remaining notes are on the crystal's structure and ground state.", "Only estimates put some other structures of this formula higher, so one may still be lower. They rest partly on a stored DFT result in ABINIT's r²SCAN, shifted by a fit to the scale of our DFT code's r²SCAN, and partly on a structure that a learned potential relaxed, and DFT didn't."]}, "run_times": {"this_property": ["Our DFT code, r²SCAN single point, 8 runs: from 9 s (40 atoms, 3×3×3 k-mesh) to 44 s (80 atoms, 1 k-point, spin-polarised, charged cell) on 4 vCPUs, summing to 3.5 min.", "Our DFT code, HSE06 single point with band energies (40 atoms, 3×3×3 k-mesh, bands at 3 k-points): 2.1 min on 16 vCPUs (AMD EPYC).", "Our DFT code, r²SCAN single point with band energies (40 atoms, 4×4×4 k-mesh, bands at 4 k-points): 6 s on 16 vCPUs (AMD EPYC).", "Our DFT code, r²SCAN single point with band energies (40 atoms, 4×4×4 k-mesh, bands at 12 k-points): 34 s on 4 vCPUs (Intel Xeon).", "Our DFT code, r²SCAN DFPT Γ-point phonons, permittivity and Born charges with their ground state (40 atoms, 3×3×3 k-mesh, further k-points of its own for the field's response): 77 s on 16 vCPUs (AMD EPYC).", "pydefect, finite-size charge corrections, 62 runs: 2 to 5 s each on 4 vCPUs, summing to 2.4 min.", "Its runs, timed or not, include those on the perfect crystal, and any on an element, but not those behind its hull of competing phases."]}}